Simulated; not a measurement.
{"formula": "Y8SiAs4S3", "space_group": "R-3m", "property": "surface energy and work function", "of": {"face": "(0 0 0 1)", "terminations": ["SiS3, with 4 Y at 1.65 Å beneath it as cut", "4 Y, with 4 As at 1.66 Å beneath it as cut"]}, "method": {"name": "r²SCAN on a slab", "program": "dft", "known_error": "In our r²SCAN tests, work functions were 0.2 eV too low on average and up to 0.7 (37 faces of 16 crystals), and five elements' mean surface energies within 21% of measurement; compounds' are untested."}, "notes": ["The surface stress is rough: in our test on one face of a metal, it went from 0.8 to 1.9 N/m with the mesh and the thickness.", "The cut breaks 15.8 Y–S (2.87 to 2.88 Å) and 5.3 Y–Si (2.84 Å) bonds per nm², for the two new faces together.", "The slab's two sides differ, so its energy and stress are their means, and any pair of numbers is in the order of the terminations.", "The slab is bare and stoichiometric. A learned potential (PET-OMat) chose its cut and starting positions, from which r²SCAN relaxed it, with its middle held. A reconstruction may have been missed, and no other thickness was tried."], "structure": {"cell": {"a": 8.109, "c": 19.811}, "sites": [["Y", "6c", 0, 0, 0.249], ["Y", "18h", 0.1651, 0.8349, 0.0826], ["Si", "3a", 0, 0, 0], ["As", "3b", 0, 0, 0.5], ["As", "9d", 0.5, 0, 0.5], ["S", "9e", 0.5, 0, 0]], "relaxed_in": "r²SCAN", "starting_structure": "a calculated one from the Alexandria database", "slab": {"atoms": 32, "thickness_A": 13.2, "surface_cell": {"a": 8.11, "b": 8.11, "gamma": 120.0}}}, "values": {"mean_surface_energy_J_per_m2": 2.0, "work_function_eV": [5.9, 3.81], "mean_tensile_surface_stress_averaged_over_directions_N_per_m": 0.0, "outer_atoms_move_out_from_slab_middle_A": [{"Si": -0.13, "S": -0.18}, {"Y": -0.03}]}, "ground_state": {"method": "r²SCAN", "program": "dft", "energy_above_hull_meV_per_atom": 11, "magnetic_order": "none"}, "notes_on_the_results": {"notes": ["Another cut of this face gives 1.69 J/m², as the mean of its two sides."]}, "run_times": {"this_property": ["The learned potential PET-OMat, first guess at the structure, which DFT may not use (16 atoms): 12 s on 4 vCPUs (AMD EPYC).", "The learned potential PET-OMat, screening and relaxations of candidate slabs, 3 runs (at most 112 atoms): from 23 s (1 face) to 75 s (12 faces) on 16 vCPUs (Intel Xeon), summing to 2.0 min.", "r²SCAN relaxation in a fixed cell, 5 runs (32 atoms, 25 k-points, cell with vacuum): from 48 s to 2.5 min (both of those: 6 steps) on 16 vCPUs, summing to 7.6 min.", "r²SCAN single point, 8 runs: from 15 s (16 atoms, 490 k-points) to 2.5 min (32 atoms, 49 k-points, cell with vacuum) on 16 vCPUs, summing to 8.1 min.", "Together these used 4.7 vCPU-hours.", "These runs were for 5 cuts of its faces together."]}}